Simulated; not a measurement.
{"formula": "CaAu2Ge2", "space_group": "I4/mmm", "property": "electron–phonon coupling and superconductivity", "method": {"name": "An attempt at harmonic phonons and their coupling to the electrons by linear response in r²SCAN, without spin–orbit coupling", "program": "dft", "known_error": "In our tests, several metals that have been made had an imaginary phonon in PBEsol, and of the 48 that didn't, three had one in r²SCAN."}, "structure": {"cell": {"a": 4.456, "c": 10.295}, "sites": [["Ca", "2a", 0, 0, 0], ["Au", "4d", 0, 0.5, 0.25], ["Ge", "4e", 0, 0, 0.3818]], "relaxed_in": "r²SCAN", "starting_structure": "a measured one from the Crystallography Open Database"}, "values": {"electron_phonon_coupling_lambda": null, "superconducting_temperature_K": null}, "ground_state": {"method": "r²SCAN", "program": "dft", "energy_above_hull_meV_per_atom": 40, "magnetic_order": "none"}, "notes_on_the_results": {"notes": ["No value is given. Its phonons are real at the calculated wavevectors but come out imaginary between them, as they do in a crystal that is nearly unstable, or on a mesh that is too coarse. One such is 0.5i meV, which may be a real instability or the interpolation's fault. There were 3 runs, in which the phonons' mesh, the k-points and the Fermi surface's mesh stood for supercells of the following widths. At 13, 38 and 101 Å, some phonons came out imaginary between the calculated wavevectors. At 16, 33 and 98 Å, the same happened. At 22, 44 and 132 Å, the same happened. No larger mesh was tried, by our limits on a calculation's memory and time. Spin–orbit coupling is left out, which may matter with Au."]}, "run_times": {"this_property": ["r²SCAN single point, 2 runs (5 atoms): 4 s (75 k-points) and 9 s (864 k-points) on 4 vCPUs (AMD EPYC).", "r²SCAN relaxation (5 atoms, 400 k-points, 3 steps): 9 s on 4 vCPUs (AMD EPYC).", "r²SCAN DFPT electron–phonon coupling with its ground state, Boltzmann resistivity and Eliashberg equations, completed despite an imaginary phonon, 3 runs (5 atoms): from 8.1 min (256 k-points, 32-point q-mesh, 6,912-point fine k- and q-mesh) to 75 min (600 k-points, 75-point q-mesh, 16,200-point fine k- and q-mesh) on 60 vCPUs (Intel Xeon), summing to 1.7 h.", "Together these used 100 vCPU-hours."]}}